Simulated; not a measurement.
{"material": "amorphous AlTaO₄ on Si₃Ge", "family": "amorphous insulators on silicon, germanium and other cubic channels", "design": {"channel": "Si3Ge", "host": "Al", "guest": "Ta", "share": 0.5, "nitrogen": 0}, "what": "one periodic stack of amorphous AlTaO₄ and Si₃Ge(001), with two interfaces", "formula": "Al20Ta20Ge24O96Si64", "method": "A stack is periodic, with two abrupt interfaces on Si₃Ge(001), and has no native oxide, interlayer, hydrogen or fixed charge. The insulator has just enough extra anions to take the electrons of the faces' cut bonds. The channel is an unstrained, ordered cell of eight atoms, and not a random alloy. The insulator was melted and quenched between the faces by the learned potential PET-MAD, with every mass set to 25 u, under restraints that keep the channel whole, its back bonds free of anions, the anions apart and the film unpolarised. Then r²SCAN relaxed it for up to about eight steps at one k-point, with the channel's inner planes held, and lined up the two sides by the potentials at their atoms. The insulator's edges are medians over 6 cells of the glass alone, which PET-MAD quenched and r²SCAN relaxed. They are from PBE0 with 1/ε∞ of exact exchange, in one snapshot of PET-MAD's zero-point and 300 K vibrations. The channel's edges are HSE06's at r²SCAN's lattice, with the valence edge raised as spin–orbit coupling raises r²SCAN's. The code is our DFT code, but for the channel's lattice and spin–orbit shift and the glass's ε∞, which are VASP's.", "check_against_measurements": {"summary": "This method failed its check, against internal photoemission from one group on 12 channels and photoemission from seven groups on silicon. Between channels, a change in the insulator's conduction edge over the channel's valence edge was 0.68 eV off (root mean square), where 0.5 was allowed and predicting no change gives 0.70. A change of insulator was 0.69 eV off for electrons, against 0.64, and 0.87 for holes, against 0.92. Without silica, both were about twice as far off as predicting no change. Against internal photoemission, the conduction edges of insulators other than silica lay 0.5 eV too low on silicon, on average, and 0.5 eV too high on germanium. Barriers for holes were 0.7 eV too high on average, and Al₂O₃'s and HfO₂'s on silicon 0.9 to 2.3 eV too high. Nine of the alloy channels weren't compared, SiGe among them. The channel's gap, which the barrier for electrons subtracts, is unchecked, as are the density, the permittivity and the bonds.", "properties": {}}, "caveats": ["The potential feels no long-range field, and it sets where the ions near the interface end up, and so the interface's dipole. Melting eight pairs again in r²SCAN moved their mean barriers by up to 0.7 eV, and the standard errors leave that out.", "A stack has a gap if r²SCAN gives it over 0.3 eV at its one k-point. The others are averaged in, and the mean is unsound if they are the majority.", "By our own rule, a cell is partly crystallised if its cations' strongest Bragg peak is over half a perfect crystal's. Glassy ones have 0.15 to 0.4 of it, and some lie between.", "The hybrid's gaps of these glasses can miss those of real films by about 2 eV either way. Silica's is 9.9 eV against a measured 8.9 (Afanas'ev and Stesmans, 2000)."], "against_photoemission": "This very pair wasn't compared. In the check's Al₂O₃ on Si, the insulator's conduction edge over the channel's valence edge is 1.37 eV below the median of 4 series of measurements (whose values span 0.6 eV), and the barrier for holes is 1.87 eV above the median of 6 series of measurements (whose values span 1.0 eV). In the check's Al₂Hf₂O₇ on Si, the insulator's conduction edge over the channel's valence edge is 0.76 eV below one group's measured value, and the barrier for holes is 1.77 eV above one group's measured value. In the check's AlLaO₃ on Si, the insulator's conduction edge over the channel's valence edge is within 0.1 eV of one group's measured value, and the barrier for holes is 0.36 eV above what follows from that group's gap of the insulator. In the check's Ta₂O₅ on Si, the barrier for holes is 0.53 eV above one group's measured value. This design may miss by another amount.", "this_stack": {"electron_barrier_ev": 0.689, "hole_barrier_ev": 4.757, "r2scan_gap_at_one_k_point_ev": 0.05}, "mean_of_all_stacks": {"electron_barrier_ev": 1.028, "hole_barrier_ev": 4.418, "percent_with_a_gap": 90.0}, "partly_crystallised": false, "strongest_bragg_peak_of_the_cations": 0.198, "mean_atom_of_the_channel_faces": {"bonds_to_insulator_anions": 2.0, "bonds_to_insulator_cations": 0.0, "bonds_along_the_face": 0.0, "share_with_under_four_bonds": 0.0}, "largest_force_left_ev_angstrom": 0.128, "quench_ps": 13.8, "structure_from_learned_potential": {"lattice_angstrom": [[10.99, 0.0, 0.0], [0.0, 10.99, 0.0], [0.0, 0.0, 33.068]], "sites_fractional": [["Si", 0.0181, 0.0128, 0.4248], ["Si", 0.2215, 0.219, 0.4203], ["Si", 0.9795, 0.4791, 0.4221], ["Si", 0.288, 0.7769, 0.4129], ["Si", 0.4875, 0.9802, 0.4212], ["Si", 0.7845, 0.2644, 0.4258], ["Si", 0.5257, 0.5307, 0.4118], ["Si", 0.7345, 0.7242, 0.4192], ["Ge", 0.1212, 0.369, 0.3783], ["Si", 0.3768, 0.1237, 0.379], ["Ge", 0.1238, 0.876, 0.3781], ["Si", 0.3881, 0.6361, 0.3702], ["Ge", 0.6332, 0.3669, 0.3797], ["Si", 0.8845, 0.1271, 0.3796], ["Ge", 0.6284, 0.8731, 0.3778], ["Si", 0.8782, 0.6215, 0.3774], ["Si", 0.999, 0.2489, 0.3335], ["Ge", 0.2514, 0.0022, 0.3339], ["Si", 0.0005, 0.7487, 0.3349], ["Ge", 0.2506, 0.5008, 0.3346], ["Si", 0.5003, 0.2491, 0.3357], ["Ge", 0.7545, 0.0041, 0.3356], ["Si", 0.5082, 0.7586, 0.3303], ["Ge", 0.752, 0.4978, 0.3339], ["Si", 0.1236, 0.1264, 0.2908], ["Si", 0.3764, 0.3736, 0.2908], ["Si", 0.1236, 0.6264, 0.2908], ["Si", 0.3764, 0.8736, 0.2908], ["Si", 0.6236, 0.1264, 0.2908], ["Si", 0.8764, 0.3736, 0.2908], ["Si", 0.6236, 0.6264, 0.2908], ["Si", 0.8764, 0.8736, 0.2908], ["Si", 0.9986, 0.0014, 0.2502], ["Si", 0.2514, 0.2486, 0.2502], ["Si", 0.9986, 0.5014, 0.2502], ["Si", 0.2514, 0.7486, 0.2502], ["Si", 0.4986, 0.0014, 0.2502], ["Si", 0.7514, 0.2486, 0.2502], ["Si", 0.4986, 0.5014, 0.2502], ["Si", 0.7514, 0.7486, 0.2502], ["Ge", 0.1236, 0.3736, 0.2086], ["Si", 0.3764, 0.1264, 0.2086], ["Ge", 0.1236, 0.8736, 0.2086], ["Si", 0.3764, 0.6264, 0.2086], ["Ge", 0.6236, 0.3736, 0.2086], ["Si", 0.8764, 0.1264, 0.2086], ["Ge", 0.6236, 0.8736, 0.2086], ["Si", 0.8764, 0.6264, 0.2086], ["Si", 0.9986, 0.2486, 0.1662], ["Ge", 0.2514, 0.0014, 0.1662], ["Si", 0.9986, 0.7486, 0.1662], ["Ge", 0.2514, 0.5014, 0.1662], ["Si", 0.4986, 0.2486, 0.1662], ["Ge", 0.7514, 0.0014, 0.1662], ["Si", 0.4986, 0.7486, 0.1662], ["Ge", 0.7514, 0.5014, 0.1662], ["Si", 0.1236, 0.1264, 0.1246], ["Si", 0.3764, 0.3736, 0.1246], ["Si", 0.1236, 0.6264, 0.1246], ["Si", 0.3764, 0.8736, 0.1246], ["Si", 0.6236, 0.1264, 0.1246], ["Si", 0.8764, 0.3736, 0.1246], ["Si", 0.6236, 0.6264, 0.1246], ["Si", 0.8764, 0.8736, 0.1246], ["Si", 0.9953, 0.0085, 0.0835], ["Si", 0.2519, 0.2433, 0.0865], ["Si", 0.0038, 0.4998, 0.0871], ["Si", 0.2463, 0.753, 0.0829], ["Si", 0.4998, 0.0029, 0.0835], ["Si", 0.7442, 0.2515, 0.0826], ["Si", 0.4961, 0.5074, 0.0829], ["Si", 0.7497, 0.748, 0.0852], ["Ge", 0.1138, 0.3573, 0.0486], ["Si", 0.3753, 0.1316, 0.0431], ["Ge", 0.1252, 0.8886, 0.0422], ["Si", 0.3686, 0.6292, 0.0406], ["Ge", 0.6213, 0.3834, 0.0406], ["Si", 0.8669, 0.1265, 0.0409], ["Ge", 0.621, 0.8685, 0.0434], ["Si", 0.8907, 0.6328, 0.0484], ["Si", 0.9773, 0.2655, 0.0017], ["Ge", 0.269, 0.9959, 0.9955], ["Si", 0.9885, 0.7719, 0.0047], ["Ge", 0.2553, 0.4636, 0.0071], ["Si", 0.475, 0.2734, 0.0022], ["Ge", 0.7663, 0.9692, 0.9989], ["Si", 0.4748, 0.7741, 0.001], ["Ge", 0.7888, 0.4937, 0.0057], ["O", 0.504, 0.6256, 0.6106], ["O", 0.1241, 0.1141, 0.4357], ["O", 0.9405, 0.8297, 0.6828], ["O", 0.4676, 0.0334, 0.9053], ["O", 0.7151, 0.4974, 0.6323], ["O", 0.5942, 0.2585, 0.6173], ["Al", 0.3865, 0.6914, 0.7613], ["O", 0.7434, 0.1122, 0.6536], ["O", 0.0761, 0.704, 0.9732], ["O", 0.4142, 0.687, 0.8123], ["O", 0.0157, 0.6023, 0.9009], ["Ta", 0.3571, 0.6514, 0.8642], ["O", 0.8795, 0.3769, 0.4382], ["O", 0.7666, 0.6998, 0.8906], ["O", 0.6141, 0.142, 0.5407], ["O", 0.8598, 0.7066, 0.626], ["O", 0.6036, 0.981, 0.8022], ["O", 0.9503, 0.2571, 0.7418], ["O", 0.7451, 0.1909, 0.466], ["Ta", 0.6645, 0.5742, 0.5861], ["O", 0.593, 0.2402, 0.6939], ["Ta", 0.5583, 0.0898, 0.6453], ["O", 0.5115, 0.6392, 0.8872], ["O", 0.7324, 0.1291, 0.7495], ["O", 0.4383, 0.4901, 0.4471], ["O", 0.521, 0.4516, 0.6711], ["O", 0.8883, 0.3754, 0.9865], ["O", 0.2352, 0.0437, 0.945], ["O", 0.7015, 0.9975, 0.9516], ["O", 0.8661, 0.9282, 0.7693], ["Al", 0.6021, 0.3478, 0.8957], ["O", 0.5491, 0.7117, 0.964], ["Al", 0.2047, 0.4316, 0.7467], ["O", 0.2749, 0.5474, 0.6523], ["Ta", 0.3229, 0.9794, 0.8819], ["Al", 0.8085, 0.1588, 0.8758], ["O", 0.1817, 0.2823, 0.6276], ["Al", 0.5082, 0.8003, 0.6074], ["O", 0.7649, 0.2076, 0.8239], ["O", 0.6196, 0.4595, 0.9332], ["Ta", 0.2058, 0.869, 0.5735], ["Al", 0.2806, 0.1646, 0.608], ["O", 0.8812, 0.5886, 0.7088], ["O", 0.9191, 0.7799, 0.5374], ["Ta", 0.7564, 0.04, 0.799], ["O", 0.0247, 0.5168, 0.6198], ["Ta", 0.1438, 0.4373, 0.6462], ["O", 0.3894, 0.1155, 0.6442], ["Al", 0.697, 0.3528, 0.8081], ["O", 0.073, 0.8074, 0.6056], ["Ta", 0.8027, 0.1734, 0.7002], ["O", 0.3572, 0.8216, 0.589], ["Al", 0.8612, 0.8672, 0.4946], ["O", 0.8175, 0.562, 0.5573], ["O", 0.4462, 0.3198, 0.9028], ["O", 0.5508, 0.0246, 0.4625], ["Ta", 0.1641, 0.6206, 0.4953], ["O", 0.1695, 0.461, 0.9606], ["O", 0.1571, 0.0469, 0.8772], ["O", 0.2778, 0.5974, 0.9179], ["O", 0.4263, 0.1175, 0.757], ["O", 0.0552, 0.1937, 0.9693], ["O", 0.4462, 0.846, 0.7496], ["Al", 0.8187, 0.7051, 0.6793], ["O", 0.0444, 0.4878, 0.7697], ["Al", 0.5908, 0.0942, 0.9325], ["O", 0.3729, 0.2399, 0.5742], ["Ta", 0.093, 0.6507, 0.7893], ["Al", 0.7146, 0.9177, 0.5725], ["O", 0.9621, 0.9573, 0.4664], ["O", 0.9335, 0.061, 0.7005], ["O", 0.4756, 0.3204, 0.5052], ["Ta", 0.9256, 0.7088, 0.8708], ["O", 0.3178, 0.8142, 0.8882], ["O", 0.566, 0.3289, 0.778], ["Ta", 0.0746, 0.1726, 0.7687], ["O", 0.3814, 0.8788, 0.432], ["O", 0.6667, 0.4129, 0.854], ["O", 0.3613, 0.9833, 0.827], ["O", 0.2447, 0.5932, 0.7592], ["Al", 0.6473, 0.3637, 0.6554], ["O", 0.8851, 0.8612, 0.9858], ["Al", 0.1146, 0.1504, 0.9218], ["O", 0.7906, 0.7707, 0.4611], ["Ta", 0.4379, 0.5935, 0.6649], ["O", 0.9569, 0.1414, 0.8958], ["O", 0.126, 0.0273, 0.7426], ["O", 0.177, 0.6786, 0.8349], ["O", 0.6475, 0.7633, 0.5775], ["O", 0.794, 0.4308, 0.7733], ["O", 0.6784, 0.202, 0.9027], ["Al", 0.6641, 0.0818, 0.4937], ["O", 0.1857, 0.79, 0.5247], ["Al", 0.9317, 0.8555, 0.628], ["O", 0.8217, 0.0084, 0.8523], ["O", 0.1918, 0.2832, 0.9039], ["Al", 0.1294, 0.6027, 0.9383], ["O", 0.2343, 0.7045, 0.4519], ["O", 0.5775, 0.9609, 0.6052], ["O", 0.7736, 0.6011, 0.9659], ["Al", 0.5474, 0.836, 0.7034], ["O", 0.5616, 0.9918, 0.6912], ["O", 0.1834, 0.2941, 0.7781], ["Ta", 0.4756, 0.2657, 0.7371], ["O", 0.0985, 0.4205, 0.7013], ["O", 0.344, 0.369, 0.7281], ["O", 0.9934, 0.8608, 0.8736], ["Al", 0.3635, 0.3954, 0.4788], ["Al", 0.4504, 0.9774, 0.7827], ["O", 0.3825, 0.8789, 0.9857], ["O", 0.0428, 0.5443, 0.4626], ["O", 0.207, 0.0363, 0.5849], ["Ta", 0.6454, 0.6235, 0.9265], ["Ta", 0.9503, 0.6525, 0.5731], ["O", 0.0783, 0.7906, 0.7567], ["O", 0.4562, 0.6288, 0.7199], ["O", 0.6302, 0.6225, 0.4303], ["O", 0.3718, 0.3675, 0.9814], ["O", 0.5426, 0.1887, 0.9708], ["Ta", 0.5264, 0.2785, 0.5557], ["O", 0.7454, 0.9566, 0.52], ["O", 0.9334, 0.6621, 0.8162], ["O", 0.5916, 0.4467, 0.5609], ["O", 0.4666, 0.7791, 0.6606], ["O", 0.8406, 0.9487, 0.602], ["Ta", 0.303, 0.4044, 0.91], ["Ta", 0.9061, 0.4405, 0.7331], ["O", 0.318, 0.4771, 0.8581], ["O", 0.0807, 0.5854, 0.5466], ["O", 0.2767, 0.5061, 0.5064], ["O", 0.0079, 0.1016, 0.8136], ["Ta", 0.9875, 0.9201, 0.7304], ["Al", 0.0005, 0.0192, 0.8616], ["O", 0.688, 0.7634, 0.6988], ["O", 0.8048, 0.348, 0.689], ["O", 0.2653, 0.2883, 0.4601]]}, "structure_after_r2scan": {"lattice_angstrom": [[10.99, 0.0, 0.0], [0.0, 10.99, 0.0], [0.0, 0.0, 33.068]], "sites_fractional": [["Si", 0.0152, 0.012, 0.4209], ["Si", 0.2208, 0.2163, 0.4172], ["Si", 0.9765, 0.4748, 0.4175], ["Si", 0.2871, 0.7726, 0.4096], ["Si", 0.4839, 0.9783, 0.4177], ["Si", 0.7815, 0.2612, 0.4211], ["Si", 0.5217, 0.5289, 0.4086], ["Si", 0.7317, 0.7206, 0.4161], ["Ge", 0.1219, 0.3678, 0.3765], ["Si", 0.3757, 0.1227, 0.3773], ["Ge", 0.1214, 0.8716, 0.3769], ["Si", 0.3866, 0.6338, 0.3674], ["Ge", 0.6292, 0.3645, 0.3784], ["Si", 0.883, 0.1251, 0.3769], ["Ge", 0.6279, 0.8724, 0.3763], ["Si", 0.8767, 0.62, 0.3756], ["Si", 0.9986, 0.2482, 0.3323], ["Ge", 0.2499, 0.0003, 0.3332], ["Si", 0.9987, 0.7468, 0.3336], ["Ge", 0.2494, 0.4996, 0.3331], ["Si", 0.4987, 0.2474, 0.3344], ["Ge", 0.7534, 0.003, 0.334], ["Si", 0.5077, 0.7582, 0.3293], ["Ge", 0.7499, 0.496, 0.3331], ["Si", 0.1236, 0.1264, 0.2908], ["Si", 0.3764, 0.3736, 0.2908], ["Si", 0.1236, 0.6264, 0.2908], ["Si", 0.3764, 0.8736, 0.2908], ["Si", 0.6236, 0.1264, 0.2908], ["Si", 0.8764, 0.3736, 0.2908], ["Si", 0.6236, 0.6264, 0.2908], ["Si", 0.8764, 0.8736, 0.2908], ["Si", 0.9986, 0.0014, 0.2502], ["Si", 0.2514, 0.2486, 0.2502], ["Si", 0.9986, 0.5014, 0.2502], ["Si", 0.2514, 0.7486, 0.2502], ["Si", 0.4986, 0.0014, 0.2502], ["Si", 0.7514, 0.2486, 0.2502], ["Si", 0.4986, 0.5014, 0.2502], ["Si", 0.7514, 0.7486, 0.2502], ["Ge", 0.1236, 0.3736, 0.2086], ["Si", 0.3764, 0.1264, 0.2086], ["Ge", 0.1236, 0.8736, 0.2086], ["Si", 0.3764, 0.6264, 0.2086], ["Ge", 0.6236, 0.3736, 0.2086], ["Si", 0.8764, 0.1264, 0.2086], ["Ge", 0.6236, 0.8736, 0.2086], ["Si", 0.8764, 0.6264, 0.2086], ["Si", 0.9986, 0.2486, 0.1662], ["Ge", 0.2514, 0.0014, 0.1662], ["Si", 0.9986, 0.7486, 0.1662], ["Ge", 0.2514, 0.5014, 0.1662], ["Si", 0.4986, 0.2486, 0.1662], ["Ge", 0.7514, 0.0014, 0.1662], ["Si", 0.4986, 0.7486, 0.1662], ["Ge", 0.7514, 0.5014, 0.1662], ["Si", 0.1236, 0.1264, 0.1246], ["Si", 0.3764, 0.3736, 0.1246], ["Si", 0.1236, 0.6264, 0.1246], ["Si", 0.3764, 0.8736, 0.1246], ["Si", 0.6236, 0.1264, 0.1246], ["Si", 0.8764, 0.3736, 0.1246], ["Si", 0.6236, 0.6264, 0.1246], ["Si", 0.8764, 0.8736, 0.1246], ["Si", 0.9972, 0.0069, 0.0828], ["Si", 0.2509, 0.2435, 0.0855], ["Si", 0.0038, 0.5, 0.0861], ["Si", 0.2466, 0.7525, 0.0823], ["Si", 0.5, 0.0028, 0.0825], ["Si", 0.7445, 0.2502, 0.0819], ["Si", 0.4976, 0.5054, 0.0821], ["Si", 0.7496, 0.7476, 0.0843], ["Ge", 0.1129, 0.3564, 0.0462], ["Si", 0.3751, 0.1321, 0.0411], ["Ge", 0.1249, 0.8861, 0.0399], ["Si", 0.3689, 0.6282, 0.0394], ["Ge", 0.6207, 0.3811, 0.0382], ["Si", 0.8675, 0.1247, 0.0399], ["Ge", 0.6205, 0.8677, 0.0413], ["Si", 0.8895, 0.6319, 0.0463], ["Si", 0.976, 0.2619, 0.9996], ["Ge", 0.2718, 0.9938, 0.9936], ["Si", 0.9856, 0.7713, 0.0022], ["Ge", 0.2551, 0.4638, 0.0053], ["Si", 0.4733, 0.2733, 0.9989], ["Ge", 0.7665, 0.97, 0.9971], ["Si", 0.4732, 0.7719, 0.9992], ["Ge", 0.7906, 0.4894, 0.0041], ["O", 0.4999, 0.6211, 0.6081], ["O", 0.1225, 0.1115, 0.4314], ["O", 0.9283, 0.8216, 0.6791], ["O", 0.468, 0.0258, 0.902], ["O", 0.7092, 0.4844, 0.6263], ["O", 0.5807, 0.2572, 0.6126], ["Al", 0.3729, 0.6911, 0.7585], ["O", 0.7229, 0.1103, 0.6513], ["O", 0.0697, 0.7066, 0.9687], ["O", 0.4088, 0.6767, 0.8083], ["O", 0.0139, 0.5966, 0.8972], ["Ta", 0.356, 0.6453, 0.8614], ["O", 0.876, 0.3739, 0.4333], ["O", 0.7603, 0.6913, 0.8868], ["O", 0.6111, 0.1422, 0.5366], ["O", 0.8473, 0.7024, 0.6217], ["O", 0.5912, 0.9815, 0.7943], ["O", 0.9476, 0.2479, 0.7374], ["O", 0.7406, 0.1874, 0.4612], ["Ta", 0.6599, 0.5704, 0.582], ["O", 0.5549, 0.2358, 0.6873], ["Ta", 0.5386, 0.0847, 0.6427], ["O", 0.5094, 0.6349, 0.8835], ["O", 0.7276, 0.1249, 0.7413], ["O", 0.43, 0.4888, 0.4429], ["O", 0.5252, 0.4598, 0.6704], ["O", 0.888, 0.372, 0.9831], ["O", 0.2363, 0.0408, 0.9418], ["O", 0.7024, 0.9991, 0.9492], ["O", 0.8604, 0.9349, 0.7621], ["Al", 0.5921, 0.3429, 0.8919], ["O", 0.5455, 0.7072, 0.9615], ["Al", 0.1912, 0.4327, 0.741], ["O", 0.2721, 0.5379, 0.6468], ["Ta", 0.3179, 0.9771, 0.8817], ["Al", 0.7998, 0.154, 0.8706], ["O", 0.1718, 0.2811, 0.6194], ["Al", 0.498, 0.7978, 0.6028], ["O", 0.7569, 0.2047, 0.8177], ["O", 0.6111, 0.4545, 0.9292], ["Ta", 0.1963, 0.8655, 0.5683], ["Al", 0.2671, 0.1627, 0.599], ["O", 0.8629, 0.5794, 0.7034], ["O", 0.9122, 0.7786, 0.5335], ["Ta", 0.7453, 0.0384, 0.7931], ["O", 0.02, 0.5177, 0.6146], ["Ta", 0.1362, 0.4332, 0.6407], ["O", 0.3714, 0.1077, 0.6355], ["Al", 0.6853, 0.3483, 0.8032], ["O", 0.0619, 0.8038, 0.6011], ["Ta", 0.8103, 0.1605, 0.6942], ["O", 0.3484, 0.816, 0.5826], ["Al", 0.8558, 0.8672, 0.4909], ["O", 0.8113, 0.5607, 0.5526], ["O", 0.4367, 0.3143, 0.8988], ["O", 0.5454, 0.0226, 0.4593], ["Ta", 0.1601, 0.6151, 0.491], ["O", 0.1677, 0.4598, 0.9582], ["O", 0.1486, 0.0415, 0.8757], ["O", 0.2707, 0.5954, 0.9141], ["O", 0.4038, 0.1168, 0.7527], ["O", 0.0479, 0.1888, 0.9655], ["O", 0.4221, 0.8489, 0.7473], ["Al", 0.8044, 0.7015, 0.6753], ["O", 0.0352, 0.4855, 0.7634], ["Al", 0.5885, 0.0911, 0.93], ["O", 0.3637, 0.2382, 0.5663], ["Ta", 0.0831, 0.6479, 0.7857], ["Al", 0.7041, 0.916, 0.5688], ["O", 0.9557, 0.9567, 0.462], ["O", 0.941, 0.0539, 0.6875], ["O", 0.4787, 0.319, 0.4999], ["Ta", 0.92, 0.7022, 0.8682], ["O", 0.3147, 0.8112, 0.8834], ["O", 0.5573, 0.3263, 0.7717], ["Ta", 0.0739, 0.1709, 0.7662], ["O", 0.3786, 0.8759, 0.4281], ["O", 0.6526, 0.4063, 0.849], ["O", 0.3501, 0.9892, 0.8255], ["O", 0.2349, 0.5923, 0.7532], ["Al", 0.6365, 0.356, 0.6521], ["O", 0.8828, 0.8607, 0.9824], ["Al", 0.1088, 0.1469, 0.9189], ["O", 0.7869, 0.7682, 0.4579], ["Ta", 0.431, 0.5929, 0.6613], ["O", 0.9477, 0.1394, 0.8908], ["O", 0.118, 0.0303, 0.7367], ["O", 0.1733, 0.6767, 0.8296], ["O", 0.6365, 0.7614, 0.573], ["O", 0.787, 0.423, 0.7689], ["O", 0.6692, 0.1968, 0.8969], ["Al", 0.6599, 0.0806, 0.4898], ["O", 0.1749, 0.789, 0.5196], ["Al", 0.9211, 0.8521, 0.6247], ["O", 0.8137, 0.0062, 0.846], ["O", 0.1843, 0.2814, 0.9004], ["Al", 0.1242, 0.6006, 0.936], ["O", 0.2353, 0.6972, 0.4484], ["O", 0.5667, 0.959, 0.6009], ["O", 0.7728, 0.591, 0.9618], ["Al", 0.524, 0.8243, 0.7007], ["O", 0.5374, 0.9824, 0.6866], ["O", 0.1795, 0.2971, 0.7732], ["Ta", 0.456, 0.2648, 0.7331], ["O", 0.0852, 0.4145, 0.6951], ["O", 0.3303, 0.3738, 0.7205], ["O", 0.9835, 0.8564, 0.8682], ["Al", 0.3608, 0.393, 0.4756], ["Al", 0.4328, 0.9798, 0.7803], ["O", 0.383, 0.8763, 0.9813], ["O", 0.0412, 0.5388, 0.4581], ["O", 0.1962, 0.0338, 0.5756], ["Ta", 0.6428, 0.6179, 0.925], ["Ta", 0.9441, 0.6515, 0.5692], ["O", 0.0669, 0.7875, 0.7529], ["O", 0.4521, 0.6476, 0.7154], ["O", 0.6261, 0.6204, 0.4268], ["O", 0.3704, 0.3688, 0.9771], ["O", 0.5369, 0.1915, 0.9657], ["Ta", 0.5208, 0.2767, 0.5513], ["O", 0.7387, 0.9548, 0.5163], ["O", 0.9265, 0.6522, 0.8135], ["O", 0.5827, 0.4481, 0.5558], ["O", 0.4489, 0.7783, 0.6548], ["O", 0.8293, 0.945, 0.5986], ["Ta", 0.2961, 0.4008, 0.9088], ["Ta", 0.8958, 0.4337, 0.728], ["O", 0.3139, 0.4734, 0.8558], ["O", 0.0731, 0.5845, 0.5421], ["O", 0.2724, 0.5009, 0.5035], ["O", 0.0099, 0.0973, 0.8106], ["Ta", 0.985, 0.9174, 0.7249], ["Al", 0.9942, 0.0153, 0.8585], ["O", 0.6706, 0.7613, 0.6918], ["O", 0.793, 0.3372, 0.6848], ["O", 0.265, 0.2835, 0.4574]]}, "definitions": "The barrier for holes is the channel's valence edge less the insulator's, and that for electrons is the insulator's conduction edge less the channel's. By our own rule, the glass's valence edge passes over one filled level for every 20 anions, which in oxides usually puts it 0.2 to 0.7 eV under the highest, and with nitrogen can put it further. Its conduction edge passes over up to as many empty levels that are spread over fewer than ten atoms.", "run_times": ["r²SCAN and HSE06 on the channel's crystal in our DFT code (8 atoms): 120 s on 16 vCPUs (Intel Xeon).", "melt, quench and vibrations of the glass with PET-MAD, 6 runs (108 atoms): 1,697 to 1,790 s each on 4 vCPUs (AMD EPYC).", "r²SCAN relaxation of the glass in our DFT code, 6 runs (108 atoms): 125 to 575 s each on 16 vCPUs (AMD EPYC).", "levels of the glass in our DFT code, once with HSE06 and twice with dielectric-dependent PBE0, 6 runs (108 atoms): 189 to 618 s each on 16 vCPUs (AMD EPYC, Intel Xeon).", "melt and quench of the insulator on the channel with PET-MAD, 10 runs (224 atoms): 585 to 1,493 s each on 16 vCPUs (AMD EPYC, Intel Xeon).", "r²SCAN relaxation of the stack in our DFT code, 10 runs (224 atoms): 137 to 321 s each on 16 vCPUs (AMD EPYC, Intel Xeon)."]}